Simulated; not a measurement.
{"formula": "Cs2Li3AlO4", "space_group": "Ibam", "property": "electric field gradients and quadrupole couplings", "method": {"name": "r²SCAN", "program": "dft", "known_error": "In our tests on 74 crystals, 83 quadrupole couplings of various elements lay typically 10% from the measured ones, and within 25% four times in five, though small ones can be far off."}, "notes": ["The gradients are for atoms at rest. Vzz is the tensor's principal value of largest size. A coupling is the size of eQVzz/h, for the isotope's tabulated quadrupole moment Q (Stone, IAEA, INDC(NDS)-0833, 2021). A site's number counts its element's sites in the structure's order.", "The remaining notes are on the crystal's structure and ground state.", "The gap in r²SCAN is typically 20 to 30% too narrow, by our tests."], "caution": "Some of these results are doubtful; see the notes after them.", "structure": {"cell": {"a": 4.978, "b": 9.873, "c": 11.87}, "sites": [["Cs", "8j", 0.2388, 0.1275, 0], ["Li", "4a", 0, 0, 0.25], ["Li", "8g", 0, 0.2399, 0.25], ["Al", "4b", 0.5, 0, 0.25], ["O", "16k", 0.2231, 0.3868, 0.1786]], "relaxed_in": "r²SCAN", "starting_structure": "a guess, made by putting other elements into another crystal's structure, and relaxing or resizing it with learned potentials"}, "values": {"sites": {"Cs": {"Vzz_1e21_V_per_m2": -5.53, "asymmetry": 0.21, "isotope": "133Cs", "quadrupole_coupling_size_MHz": 0.458, "highest_NQR_line_MHz": 0.098}, "Li1": {"Vzz_1e21_V_per_m2": 0.112, "asymmetry": 0.95, "isotope": "7Li", "quadrupole_coupling_size_MHz": 0.108, "highest_NQR_line_MHz": 0.062}, "Li2": {"Vzz_1e21_V_per_m2": 0.187, "asymmetry": 0.02, "isotope": "7Li", "quadrupole_coupling_size_MHz": 0.181, "highest_NQR_line_MHz": 0.091}, "Al": {"Vzz_1e21_V_per_m2": 2.52, "asymmetry": 0.02, "Vzz_axis": "along c", "isotope": "27Al", "quadrupole_coupling_size_MHz": 8.94, "highest_NQR_line_MHz": 2.68}, "O": {"Vzz_1e21_V_per_m2": 1.8, "asymmetry": 0.78, "isotope": "17O", "quadrupole_coupling_size_MHz": 1.12, "highest_NQR_line_MHz": 0.306}}}, "ground_state": {"method": "r²SCAN", "program": "dft", "energy_above_hull_meV_per_atom": 0, "magnetic_order": "none"}, "notes_on_the_results": {"notes": ["By Löwdin's projections, Al's p orbital along the axis of Vzz holds 0.46 electrons, and the two across it 0.48 each on average. These counts move charge from anions to cations, so they compare only between sites with like neighbours, and to about 0.03 electron. In our tests an imbalance of under 0.2 electron followed the gradient poorly.", "Where the asymmetry is near 1, Vzz's sign and axis say little."]}, "run_times": {"this_property": ["r²SCAN single point with electric field gradients (20 atoms, 144 k-points): 28 s on 4 vCPUs (Intel Xeon).", "r²SCAN single point (20 atoms, 144 k-points): 16 s on 4 vCPUs (AMD EPYC).", "Together these used 2.9 vCPU-minutes."]}}